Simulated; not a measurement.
{"formula": "CoFe2O4", "space_group": "Imma", "property": "magnetic order and moments", "units": {"net spin moment": "μB per formula unit", "spin moment of Co": "μB", "spin moment of Fe": "μB"}, "notes": ["An atom's calculated moment is the spin within a sphere whose radius is about 0.4 of its shortest bond. That isn't what is measured: in an ionic crystal it leaves out part of the ion's spin, a tenth in one test. So no difference from a measured moment is worked out.", "A ground state's magnetic order is among collinear orders.", "A ground state's net spin moment is of the spins alone.", "A ground state's spin moment of Co is of the spin within an atomic sphere.", "A ground state's spin moment of Fe is of the spin within an atomic sphere.", "A hybrid's magnetic order is among a few collinear orders from r²SCAN's search.", "The starting structure is a guess, made by putting its elements into the structure of NiFe2O4 from the Materials Project, with 14 atoms in the primitive cell.", "The real crystal is a cubic spinel that is mostly inverse, with Co and Fe mixed on the octahedral sites. This is an ordered model of the wholly inverse one, in Imma, whose a and b axes lie at 45° to the cube's.", "The ground states with a U are in r²SCAN+U (U = 2.3 eV on Co and 2.5 eV on Fe) and PBE+U (U = 3.32 eV on Co and 3.5 eV on Fe).", "Each ground state has the lowest of a few collinear magnetic orders, which needn't be the real crystal's.", "A method without structure_from relaxed the crystal itself. Its time sums all of its runs on this crystal, with any search of magnetic orders. A method with structure_from starts from that ground state, whose runs its time leaves out, and so does one with relaxed_again_from, which then relaxes the crystal by its own method. Runs on elements and free atoms, which many crystals share, are mostly left out too. Machines differ, so like runs' times can differ severalfold. K-points are counted before symmetry."], "notes_on_several_methods": [{"methods": ["PBE", "PBEsol", "revPBE", "RPBE", "BEEF-vdW", "PBE+D3", "rev-vdW-DF2", "revPBE+D3", "r²SCAN"], "note": "The ground state's runs didn't search the filling of the open d or f shell, so a state of lower energy, perhaps with a gap, may have been missed."}], "calculated": {"GGAs": [{"method": "PBE", "program": "our DFT code", "qualified_as": {"magnetic order": "its energy against the other sort of order wasn't established"}, "values": {"magnetic order": "ferrimagnetic", "net spin moment": 3.0, "spin moment of Co": 2.38, "spin moment of Fe": 3.49}, "vCPU_hours": 4.5, "longest_run": "Our DFT code, PBE single point (14 atoms, 5×5×5 k-mesh, spin-polarised, light settings): 6.4 min on 4 vCPUs (Intel Xeon)"}, {"method": "PBEsol", "program": "our DFT code", "values": {"magnetic order": "ferrimagnetic", "net spin moment": 2.99, "spin moment of Co": 2.3, "spin moment of Fe": 3.37}, "vCPU_hours": 3.7, "longest_run": "Our DFT code, PBEsol single point, with its SCF unconverged (14 atoms, 5×5×5 k-mesh, spin-polarised, light settings): 5.9 min on 4 vCPUs (Intel Xeon)"}, {"method": "revPBE", "program": "our DFT code", "values": {"magnetic order": "ferrimagnetic", "net spin moment": 3.0, "spin moment of Co": 2.42, "spin moment of Fe": 3.55}, "vCPU_hours": 2.0, "longest_run": "Our DFT code, revPBE relaxation (14 atoms, 300 k-points, spin-polarised, 6 steps): 98 s on 4 vCPUs (Intel Xeon)"}, {"method": "RPBE", "program": "our DFT code", "values": {"magnetic order": "ferrimagnetic", "net spin moment": 3.0, "spin moment of Co": 2.43, "spin moment of Fe": 3.57}, "vCPU_hours": 2.5, "longest_run": "Our DFT code, RPBE single point (28 atoms, 64 k-points, spin-polarised, light settings): 78 s on 4 vCPUs (AMD EPYC)"}], "GGAs with dispersion forces": [{"method": "BEEF-vdW", "program": "VASP 6.6.1", "values": {"magnetic order": "ferrimagnetic", "net spin moment": 3.0, "spin moment of Co": 2.45, "spin moment of Fe": 3.6}}, {"method": "PBE+D3", "program": "our DFT code", "qualified_as": {"magnetic order": "its energy against the other sort of order wasn't established"}, "caution": "Some of these results are doubtful; see the notes after them.", "values": {"magnetic order": "ferrimagnetic", "net spin moment": 3.0, "spin moment of Co": 2.36, "spin moment of Fe": 3.47}, "vCPU_hours": 2.7, "longest_run": "Our DFT code, PBE+D3 single point (14 atoms, 128 k-points, spin-polarised, light settings): 4.1 min on 4 vCPUs (Intel Xeon)", "notes_on_the_results": {"notes": ["D3's coefficients change steeply with this crystal's size, which may have given it a false cell, energy, modulus or magnetic order."]}}, {"method": "rev-vdW-DF2", "program": "VASP 6.6.1", "qualified_as": {"magnetic order": "undecided"}, "values": {"magnetic order": "ferrimagnetic", "net spin moment": 3.0, "spin moment of Co": 2.35, "spin moment of Fe": 3.44}}, {"method": "revPBE+D3", "program": "our DFT code", "qualified_as": {"magnetic order": "its energy against the other sort of order wasn't established"}, "caution": "Some of these results are doubtful; see the notes after them.", "values": {"magnetic order": "ferrimagnetic", "net spin moment": 3.0, "spin moment of Co": 2.38, "spin moment of Fe": 3.51}, "vCPU_hours": 4.2, "longest_run": "Our DFT code, revPBE+D3 single point (14 atoms, 128 k-points, spin-polarised, light settings): 4.6 min on 4 vCPUs (Intel Xeon)", "notes_on_the_results": {"notes": ["D3's coefficients change steeply with this crystal's size, which may have given it a false cell, energy, modulus or magnetic order."]}}], "meta-GGAs": [{"method": "LAK", "program": "VASP 6.6.1", "values": {"magnetic order": "ferrimagnetic", "net spin moment": 3.0, "spin moment of Co": 2.57, "spin moment of Fe": 3.9}}, {"method": "r²SCAN", "program": "VASP 6.6.1", "qualified_as": {"magnetic order": "undecided"}, "values": {"magnetic order": "ferrimagnetic", "net spin moment": 3.0, "spin moment of Co": 2.51, "spin moment of Fe": 3.81}}], "functionals with a Hubbard U": [{"method": "PBE+U", "program": "our DFT code", "values": {"magnetic order": "ferrimagnetic", "net spin moment": 3.0, "spin moment of Co": 2.51, "spin moment of Fe": 3.87}, "vCPU_hours": 0.61, "longest_run": "Our DFT code, PBE+U search for the lowest filling of the orbitals (14 atoms, 16 k-points, spin-polarised, light settings): 38 s on 4 vCPUs (AMD EPYC)"}, {"method": "r²SCAN+U", "program": "our DFT code", "values": {"magnetic order": "ferrimagnetic", "net spin moment": 3.0, "spin moment of Co": 2.56, "spin moment of Fe": 3.96}, "vCPU_hours": 0.9, "longest_run": "Our DFT code, r²SCAN+U search for the lowest filling of the orbitals (14 atoms, 16 k-points, spin-polarised, light settings): 58 s on 4 vCPUs (AMD EPYC)"}], "hybrid functionals": [{"method": "B3LYP", "program": "our DFT code", "values": {"magnetic order": "ferrimagnetic", "net spin moment": 3.0, "spin moment of Co": 2.55, "spin moment of Fe": 3.94}, "vCPU_hours": 7.1, "longest_run": "Our DFT code, B3LYP single point (14 atoms, 75 k-points, spin-polarised): 4.5 min on 16 vCPUs (AMD EPYC)"}, {"method": "HSE06", "program": "our DFT code", "values": {"magnetic order": "ferrimagnetic", "net spin moment": 3.0, "spin moment of Co": 2.58, "spin moment of Fe": 4.0}, "vCPU_hours": 7.0, "longest_run": "Our DFT code, HSE06 relaxation (14 atoms, 75 k-points, spin-polarised, 6 steps): 4.6 min on 16 vCPUs (AMD EPYC)"}, {"method": "HSE06+D3", "program": "our DFT code", "caution": "Some of these results are doubtful; see the notes after them.", "values": {"magnetic order": "ferrimagnetic", "net spin moment": 3.0, "spin moment of Co": 2.57, "spin moment of Fe": 3.99}, "vCPU_hours": 7.5, "longest_run": "Our DFT code, HSE06+D3 single point (14 atoms, 75 k-points, spin-polarised): 6.6 min on 16 vCPUs (AMD EPYC)", "notes_on_the_results": {"notes": ["D3's coefficients change steeply with this crystal's size, which may have given it a false cell, energy, modulus or magnetic order."]}}, {"method": "HSEsol", "program": "our DFT code", "values": {"magnetic order": "ferrimagnetic", "net spin moment": 3.0, "spin moment of Co": 2.56, "spin moment of Fe": 3.97}, "vCPU_hours": 14, "longest_run": "Our DFT code, HSEsol relaxation (14 atoms, 75 k-points, spin-polarised, 6 steps): 12 min on 16 vCPUs (AMD EPYC)"}, {"method": "PBE0", "program": "our DFT code", "values": {"magnetic order": "ferrimagnetic", "net spin moment": 3.0, "spin moment of Co": 2.58, "spin moment of Fe": 4.0}, "vCPU_hours": 5.8, "longest_run": "Our DFT code, PBE0 single point (14 atoms, 75 k-points, spin-polarised): 2.4 min on 16 vCPUs (AMD EPYC)"}, {"method": "r²SCAN0", "program": "our DFT code", "values": {"magnetic order": "ferrimagnetic", "net spin moment": 3.0, "spin moment of Co": 2.62, "spin moment of Fe": 4.08}, "vCPU_hours": 5.3, "longest_run": "Our DFT code, r²SCAN0 relaxation (14 atoms, 75 k-points, spin-polarised, 6 steps): 2.3 min on 16 vCPUs (AMD EPYC)"}, {"method": "r²SCANh", "program": "our DFT code", "values": {"magnetic order": "ferrimagnetic", "net spin moment": 3.0, "spin moment of Co": 2.56, "spin moment of Fe": 3.94}, "vCPU_hours": 5.9, "longest_run": "Our DFT code, r²SCANh single point (14 atoms, 75 k-points, spin-polarised): 4.2 min on 16 vCPUs (AMD EPYC)"}]}, "without_a_value": [{"methods": ["SCAN in VASP"], "why": "Our set-up doesn't run it."}, {"methods": ["revTPSS in VASP"], "why": "It gave no result. It was stopped before it finished."}, {"methods": ["OFR2 in VASP"], "why": "Our set-up doesn't run it."}]}